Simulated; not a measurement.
{"formula": "Dy2Co(SO4)2(TeO3)2", "space_group": "P-1", "property": "lattice thermal conductivity", "of": {"temperature_K": 600}, "method": {"name": "the phonons' Boltzmann equation with three-phonon, four-phonon and isotope scattering but none by spins, and wave-like tunnelling between branches, on forces from r²SCAN+U", "program": "Our DFT code, phono3py 4.13 and FourPhonon 1.3, with our own scripts for the force constants", "known_error": "In our tests near 300 K, some in PBEsol, crystals that were too anharmonic for this method or had imaginary modes came out at 0.3 to 4 times the measured value."}, "notes": ["The crystal is taken as perfectly ordered, and any mixing of its elements on one kind of site, as in a solid solution, would usually lower the conductivity, and greatly if their masses differ widely.", "The forces are those of the ferromagnetic state that was calculated, at 0 K. Heat that the spins carry is left out, and so is their scattering of phonons. That scattering would lower the lattice's part, above all where the spins are disordered. In our test at 300 K, MnF₂, MnO and MnTe, and NiO and Fe₂O₃ with a U, came out at 0.7 to 1.4 times their measured conductivities, but Cr₂O₃ at 3.4 times.", "An element's sites are numbered in the order in which the structure lists them.", "Wavevectors q are in the reciprocal axes of the conventional cell.", "Our tests of these vibrations against measurement had no crystal with a partly filled 4f shell in the core.", "The values leave out spin–orbit coupling.", "The remaining notes are on the crystal's structure and ground state.", "Dy is calculated as trivalent, with its 4f electrons held in the core, so their moment and levels are left out. Its PAW file is pslibrary's, regenerated with an added f projector that was set by agreement with VASP.", "VASP's runs for spin–orbit coupling didn't start from the ground state's filling of the orbitals, and with a U they may have ended in others.", "In our tests on oxides, the gap in r²SCAN with a U missed measured ones by 0.5 eV on average, and was about as often too wide as too narrow.", "The ground state's values with spin–orbit coupling are our DFT code's without it, plus the changes that VASP finds in r²SCAN+U, since our DFT code can't add it with our PAW files that hold 4f electrons in the core.", "r²SCAN+U can choose the wrong magnetic order, or give one to a crystal that really has none."], "caution": "Some of these results are doubtful; see the notes after them.", "values": {"conductivity_W_per_m_K": null}, "structure": {"cell": {"a": 5.258, "b": 7.797, "c": 8.08, "alpha": 64.59, "beta": 72.83, "gamma": 85.89}, "sites": [["Dy", "2i", 0.0795, 0.2512, 0.5183], ["Co", "1a", 0, 0, 0], ["Te", "2i", 0.4845, 0.7262, 0.1619], ["S", "2i", 0.2338, 0.7546, 0.7485], ["O", "2i", 0.0941, 0.5936, 0.7549], ["O", "2i", 0.1305, 0.7746, 0.929], ["O", "2i", 0.1787, 0.9251, 0.5858], ["O", "2i", 0.2494, 0.5603, 0.3967], ["O", "2i", 0.2521, 0.9221, 0.1699], ["O", "2i", 0.2759, 0.1945, 0.7484], ["O", "2i", 0.4777, 0.2703, 0.2874]], "relaxed_in": "r²SCAN+U (U = 2.3 eV on Co)", "starting_structure": "a calculated one from the Materials Project"}, "ground_state": {"method": "r²SCAN+U", "program": "our DFT code", "energy_above_hull_meV_per_atom": 0, "magnetic_order_without_4f_moments": "ferromagnetic", "kind_of_order_is_decided_in_this_method": false}, "notes_on_the_results": {"notes": ["The conductivity isn't settled, since the calculation gives its phonons a mean width of 8.2% of their frequencies, which is too wide for the method, whose limit is 8%. That width may be the method's error, since the crystal has stiff bonds, with phonons up to 1217 cm⁻¹, and where such bonds swing, as in a molecular ion, this method can overstate four-phonon scattering. Without four-phonon scattering, whose calculated rates are unsure once they are so high, the mean width would be 3.8%. The fitted force constants give no imaginary phonon.", "The solution itself came to 0.93 W/(m K), as a mean over directions. That and the figures below may be far off, and count as no values. In our tests, crystals that were too anharmonic mostly came out at 0.4 to 0.9 times their measured conductivities, but CuI at 4 times. The force constants were fitted to the forces in 142 randomly displaced supercells, with Born charges found by perturbation theory in our DFT code with PBEsol+U, on the crystal as relaxed in that, with a U of 3.32 eV on Co.", "By direction, the solution came to 1.09 W/(m K) along a, 0.83 along b and 0.81 along c, and its principal values are 0.79, 0.87 and 1.13. The lowest lies 32° from c.", "The heat capacity is 2.71 MJ/(m³ K). In displacements as large as classical thermal motion's, the cubic forces are 19% of the harmonic ones. The strongest bonds set that figure, which says little of a loosely held atom. Over all the modes, most of which carry little heat, the phonons' widths are on average 8.2% of their frequencies, and would be 3.8% without four-phonon scattering. Four-phonon collisions make 47% of the scattering of those that carry the heat.", "Half of the heat is carried by phonons below 47 cm⁻¹, and nine tenths below 433, in a spectrum that reaches 1217 and whose widest gap runs from 787 to 996. Half is carried by free paths of over 3.5 nm, in modes that hold 0.95% of the heat capacity. Half is carried by phonons that are faster than 2.2 km/s, and half by those that live longer than 1.6 ps. These medians follow whichever modes still carry the heat, so more scattering can raise them.", "By frequency, in steps of 100 cm⁻¹ from zero, the shares of the heat are 71, 10, 6, 2, 3, 1, 2 and 4%, with 2% above 800. By branch, counted from the lowest at each wavevector, the first 6 carry 22, 28, 15, 3, 2 and 1%, and the other 57 together 29%.", "These are the 8 modes with the largest shares of the heat on this mesh of 315 wavevectors, each with its number of equivalent wavevectors, its frequency, speed and lifetime, and their joint share: branch 3 at q = (0, 1/7, 0), ×2, 30 cm⁻¹, 4.3 km/s, 5.1 ps, 2.9%; branch 3 at q = (0, 0, 1/5), ×2, 36 cm⁻¹, 3.6 km/s, 5.3 ps, 2.6%; branch 3 at q = (1/9, 0, 0), ×2, 34 cm⁻¹, 4.3 km/s, 3.9 ps, 2.5%; branch 2 at q = (1/9, 0, 1/5), ×2, 23 cm⁻¹, 2.9 km/s, 8.2 ps, 2.4%; branch 2 at q = (1/9, 0, 0), ×2, 20 cm⁻¹, 2.8 km/s, 8.6 ps, 2.3%; branch 2 at q = (0, 1/7, 1/5), ×2, 25 cm⁻¹, 2.8 km/s, 6.8 ps, 2.0%; branch 1 at q = (1/9, 1/7, 1/5), ×2, 22 cm⁻¹, 2.8 km/s, 6.5 ps, 1.8%; branch 1 at q = (0, 1/7, 1/5), ×2, 19 cm⁻¹, 2.1 km/s, 9.2 ps, 1.6%. The modes nearest Γ also stand for the longer waves that the mesh misses, so their shares, and those of the lowest frequencies, depend on the mesh. The four-phonon rates are sampled at random, so the lifetime and share of a mode that is scattered mostly that way can be far off.", "It would be 68% higher without four-phonon scattering, the same with one isotope of each element, and the same by relaxation times, which treat every collision as resisting the flow. Tunnelling between modes gives 49% of it, or 0.46 W/(m K), which is left out of the shares of the heat above. Our own correction for the longest sound waves, which phono3py's mesh samples poorly, gives 7% of the conductivity. In grains of 100 nm, whose walls scatter every phonon, it is 0.89 W/(m K), or 96% as much. That includes 0.46 W/(m K) of tunnelling, which was calculated again with the walls' scattering added to the modes' widths. Of the heat in those grains, tunnelling aside, half is carried below 49 cm⁻¹ and nine tenths below 467, and the lowest three branches carry 63%. With tunnelling, the conductivity within such a grain is 1.05 W/(m K) along a, 0.80 along b and 0.78 along c. Tunnelling isn't calculated again for the mean values without four-phonon scattering and with one isotope of each element, but is held at 0.46 W/(m K).", "By the fitted force constants, the lowest optical mode at Γ is 64 cm⁻¹, with 50% of its kinetic energy on O (24% on O1 and 20% on O7) and 33% on Dy; and the lowest mode of the waves that double the cell, at q = (0, 1/2, 0), is 24 cm⁻¹, moving the atoms mostly along a, with 33% of its kinetic energy on Dy, 33% on O (10% on O1), 18% on Te and 11% on S. Under 40 cm⁻¹ the fit can be off by tens of cm⁻¹, and can hide a weak instability. A mode can be low because its atoms are heavy, so these shares needn't show which atom is held most loosely.", "At 600 K its phonons are strongly damped. Heat then also shifts their frequencies, which is left out, and can change the value by a third or more. The widths and the four-phonon share may be too high, and the conductivity too low, since the crystal has stiff bonds, with phonons up to 1217 cm⁻¹, and where such bonds swing, as in a molecular ion, this method can overstate four-phonon scattering. The 4f levels of Dy, which scatter phonons and hold heat in a real crystal, are left out.", "A separate calculation of its harmonic spectrum, by frozen waves, found no imaginary mode at its own wavevectors.", "The remaining notes are on the crystal's structure and ground state.", "The magnetic order is undecided, since the lowest states are too close to rank with confidence."]}, "run_times": {"this_property": ["Drawing of randomly displaced supercells: 4 s on 4 vCPUs (AMD EPYC).", "Our DFT code, r²SCAN+U single point, 146 runs (spin-polarised): from 19 s (63 atoms, 4 k-points) to 5.9 min (105 atoms, 4 k-points) on 16 vCPUs, summing to 2.5 h.", "Our DFT code, PBEsol+U single point, 3 runs (21 atoms, spin-polarised): from 21 s to 82 s (both of those: 45 k-points) on 16 vCPUs (AMD EPYC), summing to 3.0 min.", "Our DFT code, PBEsol+U single point, 2 runs (21 atoms, 24 k-points, spin-polarised, light settings): 20 to 28 s each on 4 vCPUs (AMD EPYC).", "Our DFT code, PBEsol+U search for the lowest filling of the orbitals, 2 runs (21 atoms, 12 k-points, spin-polarised, light settings): 18 to 60 s each on 4 vCPUs (AMD EPYC).", "Our DFT code, PBEsol+U relaxation (21 atoms, 45 k-points, spin-polarised, 13 steps): 3.3 min on 16 vCPUs (AMD EPYC).", "Our DFT code, PBEsol+U single point with band energies, 3 runs (21 atoms, 175 k-points, spin-polarised): from 49 s (bands at 15 k-points) to 71 s (bands at 151 k-points) on 16 vCPUs (AMD EPYC), summing to 3.1 min.", "Our DFT code, PBEsol+U DFPT permittivity and Born charges with their ground state (21 atoms, 45 k-points, spin-polarised): 3.2 min on 16 vCPUs (AMD EPYC).", "phono3py and FourPhonon, phonon Boltzmann transport with three-phonon scattering and randomly sampled four-phonon processes, after a fit of force constants to given forces (21 atoms, 315 three-phonon q-points): 18 min on 16 vCPUs (AMD EPYC).", "Together these used 49 vCPU-hours."]}}